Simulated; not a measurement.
{"formula": "Nd2Zr2O7", "space_group": "Fd-3m", "property": "relaxed structure and ground state", "method": {"name": "revPBE", "program": "our DFT code", "in_general": "The crystal is relaxed with density functional theory in our DFT code, a plane-wave PAW code, using revPBE, a GGA functional, with spin. DFT starts from a learned potential's guess (PET-MAD or PET-OMat) where that lies near the starting structure, and from the starting structure too where the guess goes far. A few collinear magnetic orders are tried wherever a moment survives, and the relaxation keeps the starting symmetry unless such an order lowers it. All this is at 0 K, for perfectly ordered crystals, without zero-point energy, spin–orbit coupling, a Hubbard U or long-range dispersion forces.", "caveats": ["Holding 4f in the core can leave false steps in formation energy against La and Lu, which keep it in the valence. We haven't measured them in revPBE. A frozen 4f shell overstates the lanthanides' contraction. In our r²SCAN tests against measured cells, insulators' volumes were typically 2% too large with Pr or Nd and 1 to 2% too small with Dy to Tm, against 0.5% too large with Y, La or Lu.", "Our PAW files hold the 4f electrons of Nd in the core, as those of a trivalent ion, so its 4f moments and levels are left out unless a method treats that shell by name."]}, "notes": ["Nd is calculated as trivalent, with its 4f electrons held in the core, so their moment and levels are left out. Its PAW file is pslibrary's, regenerated by Quantum ESPRESSO 7.5's atomic code with an added f projector that was set by agreement with VASP.", "Holding 4f in the core can leave false steps in formation energy against La and Lu, which keep it in the valence. We haven't measured them in revPBE. A frozen 4f shell overstates the lanthanides' contraction. In our r²SCAN tests against measured cells, insulators' volumes were typically 2% too large with Pr or Nd and 1 to 2% too small with Dy to Tm, against 0.5% too large with Y, La or Lu."], "structure": {"origin_choice": 2, "cell": {"a": 10.824}, "sites": [["Nd", "16c", 0, 0, 0], ["Zr", "16d", 0.5, 0.5, 0.5], ["O", "8a", 0.125, 0.125, 0.125], ["O", "48f", 0.4164, 0.125, 0.125]], "relaxed_in": "revPBE", "starting_structure": "a measured one from the Crystallography Open Database", "before_relaxation": {"space_group": "Fd-3m", "origin_choice": 2, "cell": {"a": 10.684}, "sites": [["Nd", "16c", 0, 0, 0], ["Zr", "16d", 0.5, 0.5, 0.5], ["O", "8a", 0.125, 0.125, 0.125], ["O", "48f", 0.4154, 0.125, 0.125]]}}, "values": {"volume_Å3_per_atom": 14.41, "density_g_per_cm3": 6.11, "formation_energy_eV_per_atom": -3.265, "band_gap_eV": 3.63, "least_direct_gap_eV": 3.66, "magnetic_order_without_4f_moments": "none"}, "measured": ["Measured at an unlisted temperature: a = 10.684 Å (Physica Status Solidi, Sectio B: Basic Research 101, 765, 1980; COD 1530978). The relaxed volume is 4.0% larger. In the measured cell, the relaxed fractional coordinates put every atom within 0.02 Å of its measured place."], "notes_on_the_results": {"notes": ["Relaxed Nd₂Zr₂O₇: space group Fd-3m, 22 atoms in the primitive cell, 14.41 Å³ per atom, 6.11 g/cm³", "Neighbours: Nd has 8 O (2 at 2.34 and 6 at 2.63 Å, the nearest two 180° apart). Zr has 6 O at 2.12 Å [ZrO₆ octahedron, angles 82 to 98°]. O1 has 4 Nd at 2.34 Å. O2 has 2 Zr at 2.12 Å (129° apart) and 2 Nd at 2.63 Å. The shortest Nd–Nd distance is 3.83 Å, Nd–Zr 3.83 Å and Zr–Zr 3.83 Å.", "Formation energy: −3.265 eV per atom, from double hcp Nd (space group P6_3/mmc), hcp Zr (space group P6_3/mmc) and O₂ molecules.", "Magnetism: no moments survive from a start with parallel spins. Nd's 4f moment is left out, since its 4f electrons are held in the core.", "Band gap (revPBE): 3.63 eV, indirect, from X to Γ. The least direct gap is 3.66 eV, at Γ."]}, "run_times": {"this_calculation": ["The learned potential PET-OMat, first guess at the structure, which DFT may not use (22 atoms): 9 s on 4 vCPUs (AMD EPYC).", "Our DFT code, revPBE single point, 2 runs (22 atoms): 10 s (5×5×5 k-mesh) and 11 s (3×3×3 k-mesh, spin-polarised) on 4 vCPUs (AMD EPYC).", "Our DFT code, revPBE relaxation (22 atoms, 3×3×3 k-mesh, 5 steps): 32 s on 4 vCPUs (AMD EPYC).", "Our DFT code, revPBE single point with band energies, 2 runs (22 atoms, 3×3×3 k-mesh): 7 s (bands at 5 k-points) and 11 s (bands at 21 k-points) on 4 vCPUs (AMD EPYC).", "Together these used 5.3 vCPU-minutes."]}}